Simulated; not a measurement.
{"subject": "A step of wet etching: the Si–Ge bond of SiH₂(GeH₃)–GeH₃, attacked in water by H₂O₂, as an oxidant, with 4 further water molecules", "context": "The cluster is a free molecule that stands for one site of SiGe, with no lattice to hold it. The etchant is met in peroxide baths. Clusters and etchants are crossed systematically, so this needn't be a workable etch, and one step's rate isn't a film's etch rate.", "cluster_smiles": "[GeH3][SiH2:1][GeH3:2]", "etchant_smiles": "[OH:3][OH:4]", "numbered_atoms": "1 is the centre, 2 leaves it, and 3 or an atom like it attacks, and parts from 4. Protons on N, O, S and halogens are free to move, so the names are of the starting forms.", "total_charge": 0, "method": {"search": "A learned potential (OrbMol-v2), with a correction for the solvent that we fitted to DFT, searched at random for the complexes, intermediates and saddles, with protons passing directly or by way of the other molecules. It kept only paths on which the named etchant breaks the named bond, though a water may bind the centre too, and which leave the cluster's other bonds whole. So an attack by another of the molecules, on another bond or on a capping group may be faster. Most of that search ran on a quicker network that we taught to copy the potential, which then refined the lowest. All structures are closed shells, so no path by way of radicals, or of the solid's own electrons and holes, was searched.", "structures_and_vibrations": "B3LYP-D4 in PySCF, in a C-PCM continuum of water with SMD's radii (but at least 2 Å for metals), then converged the lowest candidates, followed each saddle downhill to both its ends by relaxations in short steps, and gave the vibrations, by differences of its forces. Its basis is def2-SVP on H to F, and def2-TZVP on heavier atoms without the main groups' f functions, with diffuse functions on N, chalcogens and halogens. Every structure, vibration and energy here is from DFT or beyond. ", "energies": "Final energies are single points by PySCF, in the def2-TZVPD basis with density fitting, in SMD's continuum of water at 25 °C, with SMD18's radii for Br and I and at least 2 Å for each metal. Elements past Kr have def2's scalar-relativistic core potentials, and there is no other relativity, no spin–orbit coupling and no counterpoise correction. The second continuum is C-PCM, with 1.2 times the van der Waals radii (1.32 Å for H, and at least 2.4 Å for metals) and no surface tensions. The values in a vacuum are on the same structures. There most ions with two or more negative charges don't bind their last electrons, which only the basis holds in. CCSD(T) is a composite estimate of its basis limit in a vacuum, with ωB97M-V's solvation energy added: Hartree–Fock in quadruple zeta, MP2's correlation extrapolated from triple and quadruple zeta (both by PySCF), and Psi4's DLPNO-CCSD(T) less its local MP2 in triple zeta, with its normal cut-offs, but for a tight one on pairs and looser ones on triples. The bases are jun-cc-pV(n+d)Z for H, B to F and Al to Cl, cc-pwCVnZ for the d block, and aug-cc-pwCVnZ less its highest diffuse shell for the heavier p block, with core potentials from Cu on. The d block's outer cores and the heavier p block's d shells are correlated, and other cores are frozen. On 14 small reactions of ours, the local approximation was 0.014 eV (0.6% of their mean size) from canonical CCSD(T) on average, and at most 0.04 eV (3%), and bound every complex a little too weakly.", "charges_and_bond_orders": "Charges, Wiberg's bond orders (both in intrinsic atomic orbitals) and frontier levels are ωB97M-V's in SMD. Atoms are numbered by their lines in that point's own structure, and angles are in degrees.", "free_energies": "A free energy adds to each method's energy the zero-point and thermal terms of a rigid rotor and harmonic oscillator, with Grimme's free-rotor entropy for soft modes, at 1 mol/L. Each state is the lowest arrangement that was found for it, with no symmetry number or entropy of conformers, so values are for one bond. Changes of conformer and of hydrogen bonds, the moves of protons away from an intermediate's centre or within the reactants' and products' complexes, and a metal's uptake of water are all taken to be fast.", "barriers_and_rates": "The barrier is the largest rise in free energy along the path, from the separate reactants, their complex, or any intermediate that is reached before that rise's top. B3LYP-D4, with estimated thermal terms, judges which minima off the path are so reached. But where such a minimum seemed deep enough to raise the barrier, and its way in lay within about 30 kJ/mol of that top, ωB97M-V at 25 °C settles it for all methods. Every method's barrier is along the path that is lowest by ωB97M-V, which needn't be its own lowest. Rates are Eyring's, with no tunnelling or recrossing. The continuum is that of pure water at 25 °C at every temperature, which is a rough stand-in for a hot or concentrated bath, and its own entropy is counted in the energy. Bringing molecules together costs a gas's entropy here, so a barrier from the separate reactants probably grows too fast with temperature, by roughly 15 kJ/mol in 100 K, and these rates give no reliable activation energy."}, "known_errors": "These calculations missed their check against measurements, in every method. On 31 measured rates of molecules in water, ωB97M-V's barriers are 13 kJ/mol (17%) off on average, which is over a hundredfold in rate. It orders 49 of 53 clearly different pairs of molecules' rates rightly, but its differences are about as far off as the measured ones are large. Against 19 etch rates of Si, Ge and their compounds, each taken as one site's barrier, it's 27 kJ/mol (30%) off, and orders only 16 of 21 clear pairs rightly, so it doesn't predict selectivities. Its 22 activation energies are 30 kJ/mol (51%) too low on average. No molecule tested an oxidation, fluoride's attack on Si, or any bond of Si or Ge but Si–O, and nothing tested HfO₂, ZrO₂, a low-k film or any III–V compound but AlN. For bonds of Ge, ωB97M-V rightly makes SiGe slower than Si in TMAH, but with a barrier 40 kJ/mol (46%) too high. That of Ge in H₂O₂ is 57 (83%) too high, which wrongly makes it slower than Si there, though it really etches far faster. In our oxidations by peroxides, ωB97M-V is on average 14 kJ/mol (about 12% of the barrier) above CCSD(T) at 100 highest saddles whose O–O is over 1.7 Å, by up to 49, but on average level with it at 292 shorter ones. So a barrier with a long O–O is probably too high, and its choice between two mechanisms with unlike O–O lengths is unreliable. The products' complex is the lowest oxidised form that was found, which may lie further steps beyond the last saddle. In our own tests, three new searches in place of the one, with an earlier and less thorough way of following them up, moved 102 barriers by 4 kJ/mol (6%) on average, 13 of them by over 10, and by at most 26. Converging and vibrating the structures again in a triple-zeta basis on every atom moved 21 smaller cases' barriers by 1.2 kJ/mol (1.4%) on average, and by at most 4. The forces leave out the grid's response. Adding it, on a finer grid, moved 34 structures' free energies by 0.3 kJ/mol on average (0.4% of a typical barrier), and by at most 3.", "separate_reactants": {"about": "The zero of every level is the cluster alone at 1 mol/L, and the etchant together with its waters at 1 mol/L, each in the continuum.", "cluster": {"centre": "Si2", "centre's_charge": 0.28, "centre's_neighbours": [{"atoms": "Si2–Ge3", "group": "GeH₃, which leaves", "length_ang": 2.39, "bond_order": 1.0, "charge": 0.23}, {"atoms": "Si2–Ge1", "group": "GeH₃", "length_ang": 2.391, "bond_order": 1.0, "charge": 0.23, "angle_from_the_leaving_atom": 111}, {"atoms": "Si2–H7", "group": "H", "length_ang": 1.488, "bond_order": 0.96, "charge": -0.12, "angle_from_the_leaving_atom": 110}, {"atoms": "Si2–H8", "group": "H", "length_ang": 1.488, "bond_order": 0.96, "charge": -0.12, "angle_from_the_leaving_atom": 109}], "highest_filled_eV": -9.557, "lowest_empty_eV": 1.316}, "etchant_with_its_waters": {"molecules": "H₂O₂ + 4 H₂O", "highest_filled_eV": -10.653}}, "mechanism": "oxidation in one step", "lowest_path_found": [{"point": "the reactants' complex", "molecules": "Ge₂SiH₈ + H₂O₂ + 4 H₂O", "free_energy_at_25_C_kJ_per_mol": {"ωB97M-V": 24.9, "PBE0-D3(BJ)": 24.1, "r²SCAN-D4": 25.1, "LC-ωPBE-D3(BJ)": 23.7, "ωB97M-V in C-PCM": 38.3}, "energy_without_thermal_terms_by_ωB97M-V_kJ_per_mol": -23.5, "centre": "Si2", "centre's_charge": 0.27, "centre's_neighbours": [{"atoms": "Si2–Ge3", "group": "GeH₃, which leaves", "length_ang": 2.39, "bond_order": 1.0, "charge": 0.23}, {"atoms": "Si2–Ge1", "group": "GeH₃", "length_ang": 2.391, "bond_order": 1.0, "charge": 0.23, "angle_from_the_leaving_atom": 110}, {"atoms": "Si2–H13", "group": "H", "length_ang": 1.489, "bond_order": 0.96, "charge": -0.11, "angle_from_the_leaving_atom": 110}, {"atoms": "Si2–H14", "group": "H", "length_ang": 1.484, "bond_order": 0.96, "charge": -0.12, "angle_from_the_leaving_atom": 110}]}, {"point": "saddle 1", "what": "Between the two ends of its descents, Si2–O5 forms, Ge3–O5 forms, Si2–Ge3 breaks, O4–O5 breaks, H19 moves from O5 to O6, H24 moves from O8 to O4, H26 moves from O9 to O8 and H27 moves from O6 to O9.", "unstable_mode_per_cm": "504i", "that_mode_mostly_changes": ["O4–O5", "Ge3–O5"], "free_energy_at_25_C_kJ_per_mol": {"ωB97M-V": 129.0, "PBE0-D3(BJ)": 112.8, "r²SCAN-D4": 82.4, "LC-ωPBE-D3(BJ)": 147.1, "ωB97M-V in C-PCM": 141.8}, "energy_without_thermal_terms_by_ωB97M-V_kJ_per_mol": 80.8, "centre": "Si2", "centre's_charge": 0.58, "centre's_neighbours": [{"atoms": "Si2–Ge3", "group": "GeH₃, which leaves", "length_ang": 2.541, "bond_order": 0.66, "charge": 0.13}, {"atoms": "Si2–Ge1", "group": "GeH₃", "length_ang": 2.393, "bond_order": 0.96, "charge": 0.16, "angle_from_the_leaving_atom": 106}, {"atoms": "Si2–O5", "group": "O(O)", "length_ang": 1.799, "bond_order": 0.49, "charge": -0.55, "hydrogen_bonds_accepted": 1, "angle_from_the_leaving_atom": 72}, {"atoms": "Si2–H13", "group": "H", "length_ang": 1.505, "bond_order": 0.85, "charge": -0.2, "angle_from_the_leaving_atom": 146}, {"atoms": "Si2–H14", "group": "H", "length_ang": 1.527, "bond_order": 0.82, "charge": -0.21, "angle_from_the_leaving_atom": 84}], "other_changing_bonds": [{"atoms": "Ge3–O5", "length_ang": 2.613, "bond_order": 0.17}, {"atoms": "O4–O5", "length_ang": 1.627, "bond_order": 0.8}, {"atoms": "O6–H27", "length_ang": 1.039, "bond_order": 0.62}, {"atoms": "O9–H27", "length_ang": 1.5, "bond_order": 0.21}]}, {"point": "the products' complex", "molecules": "Ge₂SiH₈O + 5 H₂O", "free_energy_at_25_C_kJ_per_mol": {"ωB97M-V": -401.2, "PBE0-D3(BJ)": -382.3, "r²SCAN-D4": -391.2, "LC-ωPBE-D3(BJ)": -396.4, "ωB97M-V in C-PCM": -388.6}, "energy_without_thermal_terms_by_ωB97M-V_kJ_per_mol": -453.7, "centre": "Si2", "centre's_charge": 0.86, "centre's_neighbours": [{"atoms": "Si2–Ge3", "group": "GeH₃(O), which leaves", "length_ang": 3.17, "bond_order": 0, "charge": 0.81}, {"atoms": "Si2–Ge1", "group": "GeH₃", "length_ang": 2.389, "bond_order": 0.97, "charge": 0.2}, {"atoms": "Si2–O5", "group": "O(Ge)", "length_ang": 1.663, "bond_order": 0.74, "charge": -0.95, "hydrogen_bonds_accepted": 2}, {"atoms": "Si2–H13", "group": "H", "length_ang": 1.488, "bond_order": 0.91, "charge": -0.17}, {"atoms": "Si2–H14", "group": "H", "length_ang": 1.488, "bond_order": 0.91, "charge": -0.17}], "imaginary_modes_counted_as_real_per_cm": ["11i"]}], "barrier": {"at_25_C_kJ_per_mol": {"ωB97M-V": 129.0, "PBE0-D3(BJ)": 112.8, "r²SCAN-D4": 82.4, "LC-ωPBE-D3(BJ)": 147.1, "ωB97M-V in C-PCM": 141.8}, "range_over_the_methods_kJ_per_mol": 64.7, "that_range_as_percent_of_ωB97M-V's_barrier": 50, "by_ωB97M-V_it_runs": "from the separate reactants to saddle 1", "its_parts_by_ωB97M-V_kJ_per_mol": {"energy_in_a_vacuum": 90.7, "the_continuum": -9.9, "zero_point_energy": -4.0, "thermal_enthalpy": 0.4, "minus_T_times_entropy": 51.8}, "the_same_rise_by_the_structures'_B3LYP-D4_kJ_per_mol": 121.3}, "rates": [{"celsius": 25, "barrier_by_ωB97M-V_kJ_per_mol": 129.0, "log10_of_the_rate_per_second_with_1_mol_per_L_of_etchant": {"ωB97M-V": -9.8, "PBE0-D3(BJ)": -7.0, "r²SCAN-D4": -1.6, "LC-ωPBE-D3(BJ)": -13.0, "ωB97M-V in C-PCM": -12.0}, "log10_of_the_dilute_rate_constant_from_the_separate_reactants_by_ωB97M-V_L_per_mol_s": -9.8}, {"celsius": 80, "barrier_by_ωB97M-V_kJ_per_mol": 139.0, "log10_of_the_rate_per_second_with_1_mol_per_L_of_etchant": {"ωB97M-V": -7.7, "PBE0-D3(BJ)": -5.3, "r²SCAN-D4": -0.8, "LC-ωPBE-D3(BJ)": -10.4, "ωB97M-V in C-PCM": -9.6}}], "another_path": {"mechanism": "oxidation in several steps", "points": ["the reactants' complex", {"point": "saddle 2", "what": "Between the two ends of its descents, Si2–O5 forms.", "unstable_mode_per_cm": "63i", "that_mode_mostly_changes": ["Si2–O5"], "free_energy_at_25_C_kJ_per_mol": {"ωB97M-V": 107.3, "PBE0-D3(BJ)": 102.1, "r²SCAN-D4": 91.9, "LC-ωPBE-D3(BJ)": 109.4, "ωB97M-V in C-PCM": 113.4}, "energy_without_thermal_terms_by_ωB97M-V_kJ_per_mol": 51.3, "centre": "Si2", "centre's_charge": 0.38, "centre's_neighbours": [{"atoms": "Si2–Ge3", "group": "GeH₃, which leaves", "length_ang": 2.389, "bond_order": 0.98, "charge": 0.21}, {"atoms": "Si2–Ge1", "group": "GeH₃", "length_ang": 2.396, "bond_order": 0.96, "charge": 0.2, "angle_from_the_leaving_atom": 118}, {"atoms": "Si2–O5", "group": "O(O)", "length_ang": 2.231, "bond_order": 0.19, "charge": -0.52, "hydrogen_bonds_accepted": 2, "angle_from_the_leaving_atom": 88}, {"atoms": "Si2–H13", "group": "H", "length_ang": 1.491, "bond_order": 0.93, "charge": -0.15, "angle_from_the_leaving_atom": 117}, {"atoms": "Si2–H14", "group": "H", "length_ang": 1.53, "bond_order": 0.84, "charge": -0.22, "angle_from_the_leaving_atom": 97}]}, {"point": "intermediate 1", "what": "an adduct", "molecules": "Ge₂SiH₉O₂⁻ + H₃O⁺ + 3 H₂O", "free_energy_at_25_C_kJ_per_mol": {"ωB97M-V": 101.5, "PBE0-D3(BJ)": 96.8, "r²SCAN-D4": 86.1, "LC-ωPBE-D3(BJ)": 105.4, "ωB97M-V in C-PCM": 107.9}, "energy_without_thermal_terms_by_ωB97M-V_kJ_per_mol": 46.4, "centre": "Si2", "centre's_charge": 0.43, "centre's_neighbours": [{"atoms": "Si2–Ge3", "group": "GeH₃, which leaves", "length_ang": 2.395, "bond_order": 0.96, "charge": 0.19}, {"atoms": "Si2–Ge1", "group": "GeH₃", "length_ang": 2.407, "bond_order": 0.93, "charge": 0.18, "angle_from_the_leaving_atom": 118}, {"atoms": "Si2–O5", "group": "O(O)", "length_ang": 2.029, "bond_order": 0.28, "charge": -0.51, "hydrogen_bonds_accepted": 2, "angle_from_the_leaving_atom": 91}, {"atoms": "Si2–H13", "group": "H", "length_ang": 1.496, "bond_order": 0.91, "charge": -0.16, "angle_from_the_leaving_atom": 118}, {"atoms": "Si2–H14", "group": "H", "length_ang": 1.548, "bond_order": 0.8, "charge": -0.25, "angle_from_the_leaving_atom": 93}]}, {"point": "saddle 3", "what": "Between the two ends of its descents, Ge3–O4 forms, Si2–Ge3 breaks, O4–O5 breaks and H24 moves from O9 to O5.", "unstable_mode_per_cm": "536i", "that_mode_mostly_changes": ["O4–O5", "Ge3–O4"], "free_energy_at_25_C_kJ_per_mol": {"ωB97M-V": 136.5, "PBE0-D3(BJ)": 117.8, "r²SCAN-D4": 81.7, "LC-ωPBE-D3(BJ)": 159.5, "ωB97M-V in C-PCM": 143.6}, "energy_without_thermal_terms_by_ωB97M-V_kJ_per_mol": 86.8, "centre": "Si2", "centre's_charge": 0.63, "centre's_neighbours": [{"atoms": "Si2–Ge3", "group": "GeH₃, which leaves", "length_ang": 2.511, "bond_order": 0.72, "charge": 0.16}, {"atoms": "Si2–Ge1", "group": "GeH₃", "length_ang": 2.501, "bond_order": 0.79, "charge": 0.07, "angle_from_the_leaving_atom": 89}, {"atoms": "Si2–O4", "group": "O(O)", "length_ang": 1.793, "bond_order": 0.47, "charge": -0.55, "hydrogen_bonds_accepted": 2, "angle_from_the_leaving_atom": 73}, {"atoms": "Si2–H13", "group": "H", "length_ang": 1.493, "bond_order": 0.9, "charge": -0.17, "angle_from_the_leaving_atom": 123}, {"atoms": "Si2–H14", "group": "H", "length_ang": 1.495, "bond_order": 0.9, "charge": -0.18, "angle_from_the_leaving_atom": 124}], "other_changing_bonds": [{"atoms": "Ge3–O4", "length_ang": 2.629, "bond_order": 0.16}, {"atoms": "O4–O5", "length_ang": 1.662, "bond_order": 0.77}, {"atoms": "O5–H24", "length_ang": 1.498, "bond_order": 0.2}, {"atoms": "O9–H24", "length_ang": 1.043, "bond_order": 0.63}]}, "the products' complex"], "barrier_at_25_C_kJ_per_mol": {"ωB97M-V": 136.5, "PBE0-D3(BJ)": 117.8, "r²SCAN-D4": 91.9, "LC-ωPBE-D3(BJ)": 159.5, "ωB97M-V in C-PCM": 143.6}}, "net_reaction": {"about": "That bond's reaction with the neutral reagent, between separate molecules in the continuum with no explicit water, each at 1 mol/L but for water, which is pure. The path's own products may differ from these, as by taking up water. Against eight measured equilibria, ωB97M-V's net reactions are 28 kJ/mol (109%) too favourable for the four in which HF replaces a borate's OH, and 6 (47%) off on average for the rest.", "smiles": "OO + [GeH3][SiH2][GeH3] >> O + [GeH3][O][SiH2][GeH3]", "free_energy_at_25_C_kJ_per_mol": {"ωB97M-V": -418.2, "PBE0-D3(BJ)": -396.6, "r²SCAN-D4": -407.6, "LC-ωPBE-D3(BJ)": -411.7, "CCSD(T)": -424.5, "ωB97M-V in C-PCM": -415.4}, "energy_without_thermal_terms_by_ωB97M-V_kJ_per_mol": -431.8}, "starts_in_the_search": 8028, "series": ["Si–GeH₃, with H or GeH₃ on the centre, in which what changes is the number of GeH₃ groups on the centre", "Si(GeH₃)–GeH₃, with H or OH on the centre, in which what changes is the number of OH groups on the centre", "Si(GeH₃)–GeH₃, with H or F on the centre, in which what changes is the number of F groups on the centre", "MH₂ with two M′H₃ groups, one of which leaves, in which what changes is the elements M and M′", "SiH₂(GeH₃)–GeH₃ with each etchant"], "structures_ang": {"the separate cluster": ["Ge -1.961 -0.333 0.190", "Si 0.163 0.576 0.803", "Ge 1.845 -0.081 -0.761", "H -2.370 0.162 -1.212", "H -1.897 -1.874 0.157", "H -3.062 0.081 1.189", "H 0.534 0.108 2.167", "H 0.075 2.062 0.844", "H 1.973 -1.617 -0.805", "H 3.225 0.506 -0.394", "H 1.476 0.410 -2.177"], "the reactants' complex": ["Ge 1.284 2.512 -1.668", "Si -0.270 0.713 -1.914", "Ge 0.887 -1.293 -2.505", "O 0.173 -2.013 1.998", "O -0.195 -2.718 0.794", "O -2.693 -1.693 0.393", "O -1.721 -0.012 2.400", "O 0.249 1.899 1.944", "O 1.940 -0.157 1.286", "H 1.748 3.024 -3.047", "H 0.654 3.695 -0.900", "H 2.530 2.048 -0.887", "H -1.262 1.048 -2.971", "H -1.010 0.517 -0.642", "H 2.040 -1.560 -1.517", "H -0.046 -2.521 -2.509", "H 1.497 -1.150 -3.916", "H -1.096 -2.348 0.589", "H -2.802 -1.250 -0.462", "H -0.022 2.525 1.257", "H -2.581 -0.965 1.044", "H -2.148 -0.005 3.270", "H -1.078 -0.759 2.423", "H -0.539 1.329 2.103", "H 0.868 -1.364 1.676", "H 2.197 -0.164 0.351", "H 1.395 0.660 1.410"], "saddle 1": ["Ge -1.881 0.300 -1.098", "Si 0.359 0.564 -1.901", "Ge 1.326 2.536 -0.624", "O 1.808 -1.670 -0.659", "O 1.510 -0.070 -0.672", "O 0.693 -0.137 1.798", "O -0.925 1.835 2.254", "O -0.395 -3.223 -0.462", "O -0.564 -2.325 2.073", "H -2.454 1.642 -0.572", "H -2.031 -0.705 0.067", "H -2.853 -0.177 -2.208", "H 0.647 -0.583 -2.832", "H 0.111 1.602 -2.993", "H 1.785 2.552 0.859", "H 2.529 3.100 -1.435", "H 0.212 3.621 -0.731", "H 2.355 -1.733 -1.461", "H 1.014 -0.076 0.832", "H -0.089 -2.947 2.646", "H 0.045 0.633 1.959", "H -0.436 2.662 2.109", "H -1.646 1.860 1.603", "H 0.382 -2.641 -0.662", "H -1.127 -2.852 -0.978", "H -0.561 -2.736 1.165", "H 0.184 -1.034 1.923"], "the products' complex": ["Ge -1.737 0.842 2.765", "Si 0.156 -0.607 2.614", "Ge 2.049 -1.618 0.281", "O -1.542 -0.901 -0.819", "O 0.637 -0.690 1.025", "O 0.646 1.829 -0.367", "O 1.693 0.907 -2.752", "O -2.026 1.841 -0.939", "O -0.169 -1.054 -3.177", "H -2.932 0.288 1.965", "H -2.165 0.973 4.242", "H -1.404 2.249 2.232", "H -0.183 -1.968 3.110", "H 1.273 -0.091 3.452", "H 1.429 -2.412 -0.870", "H 2.601 -2.503 1.408", "H 3.037 -0.542 -0.181", "H -0.815 -0.879 -0.162", "H -0.680 -1.056 -2.325", "H -2.495 2.148 -0.148", "H 1.054 1.550 -1.222", "H 0.653 1.010 0.170", "H 2.537 0.477 -2.547", "H -1.064 1.947 -0.721", "H -1.842 0.037 -0.861", "H 1.066 0.161 -2.937", "H 0.225 -1.938 -3.235"], "saddle 2": ["Ge 0.317 0.210 2.930", "Si 1.664 -1.105 1.446", "Ge 3.190 0.048 0.015", "O 0.123 -1.306 -1.193", "O 0.037 -0.529 0.033", "O -2.556 1.265 -1.392", "O -2.540 -0.397 0.536", "O -0.177 1.954 -0.791", "O -1.856 -0.634 -2.974", "H -0.743 -0.660 3.650", "H -0.448 1.374 2.264", "H 1.203 0.830 4.040", "H 1.204 -2.453 1.009", "H 2.699 -1.555 2.480", "H 2.594 0.595 -1.301", "H 3.800 1.258 0.767", "H 4.390 -0.852 -0.376", "H 0.104 -2.226 -0.872", "H -1.434 -0.375 -3.808", "H -1.625 1.680 -1.212", "H -2.365 0.581 -2.132", "H -2.692 0.661 -0.562", "H -2.660 -0.035 1.427", "H 0.023 1.013 -0.480", "H 0.408 2.111 -1.547", "H -1.541 -0.516 0.427", "H -1.118 -0.936 -2.385"], "intermediate 1": ["Ge 0.292 0.290 2.904", "Si 1.533 -1.083 1.366", "Ge 3.166 -0.021 -0.026", "O 0.179 -1.321 -1.190", "O 0.055 -0.594 0.065", "O -2.551 1.234 -1.376", "O -2.579 -0.494 0.504", "O -0.201 1.963 -0.677", "O -1.731 -0.546 -3.029", "H -0.394 -0.585 3.986", "H -0.809 1.218 2.339", "H 1.286 1.200 3.671", "H 1.151 -2.493 1.043", "H 2.569 -1.459 2.453", "H 2.634 0.655 -1.314", "H 3.905 1.084 0.773", "H 4.276 -1.007 -0.479", "H 0.072 -2.251 -0.916", "H -1.279 -0.214 -3.820", "H -1.644 1.669 -1.146", "H -2.311 0.589 -2.139", "H -2.703 0.595 -0.578", "H -2.733 -0.137 1.392", "H 0.018 1.027 -0.400", "H 0.396 2.161 -1.415", "H -1.586 -0.609 0.437", "H -1.013 -0.869 -2.429"], "saddle 3": ["Ge 0.468 -0.225 4.275", "Si 0.513 0.506 1.884", "Ge -0.859 -1.512 1.292", "O 0.261 0.553 0.110", "O 0.984 1.838 -0.657", "O -2.215 1.074 -1.092", "O 1.417 -1.299 -1.630", "O 0.497 -0.303 -3.960", "O -0.387 1.781 -2.783", "H 1.055 -1.634 4.593", "H 1.323 0.748 5.149", "H -0.927 -0.234 4.971", "H -0.081 1.843 2.177", "H 2.006 0.545 1.824", "H -2.071 -1.466 2.255", "H 0.015 -2.720 1.709", "H -1.413 -1.821 -0.119", "H 1.879 1.472 -0.773", "H -1.446 0.821 -0.527", "H 0.831 -0.783 -3.153", "H -2.695 0.246 -1.248", "H 1.117 -2.187 -1.383", "H 0.992 -0.697 -0.975", "H 0.262 1.847 -1.970", "H -0.203 -0.863 -4.329", "H -0.074 0.956 -3.322", "H -1.248 1.513 -2.318"]}, "run_times": ["search by a learned potential (OrbMol-v2) plus a model of solvation (27 atoms): 821 s on 32 vCPUs (AMD EPYC).", "convergence of saddles, with the descents to their ends, by B3LYP-D4 in C-PCM water, in PySCF, 3 runs (27 atoms): 770 to 1,094 s each on 8 vCPUs (AMD EPYC, Intel Xeon).", "relaxation of the lowest candidates by B3LYP-D4 in C-PCM water, in PySCF, 3 runs (27 atoms): 406 to 663 s each on 8 vCPUs (Intel Xeon).", "vibrations by B3LYP-D4 in C-PCM water, in PySCF, 6 runs (27 atoms): 901 to 1,692 s each on 16 vCPUs (AMD EPYC, Intel Xeon).", "search by a learned potential (OrbMol-v2) plus a model of solvation, 3 runs (11 to 16 atoms): 15 to 387 s each on 16 vCPUs (AMD EPYC, Intel Xeon).", "relaxation of the lowest candidates by B3LYP-D4 in C-PCM water, in PySCF, 5 runs (3 to 16 atoms): 17 to 161 s each on 4 vCPUs (AMD EPYC).", "vibrations by B3LYP-D4 in C-PCM water, in PySCF, 5 runs (3 to 16 atoms): 7 to 370 s each on 4 vCPUs (AMD EPYC).", "search by a learned potential (OrbMol-v2) plus a model of solvation, 2 runs (3 to 4 atoms): 10 to 60 s each on 4 vCPUs (AMD EPYC).", "def2-TZVPD single points in PySCF, in four functionals in SMD water, and in ωB97M-V also in C-PCM and a vacuum, 11 runs (3 to 27 atoms): 18 to 1,241 s each on 4 vCPUs (AMD EPYC, Intel Xeon)."]}